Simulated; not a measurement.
{"formula": "CaCuIrO5", "space_group": "P1", "property": "band gap", "method": {"name": "HSE06, without phonons or spin–orbit coupling", "program": "dft", "known_error": "In our tests on 44 magnetic insulators of 3d metals, HSE06 missed the measured gap, mostly an edge of absorption, by 0.7 eV on average, and was usually too wide."}, "notes": ["The least direct gap is taken within one spin.", "HSE06's band edges were sought on its k-mesh, at points where the ground state's bands lie at or near their edges, and where its own levels pointed to a narrower gap. So a place that symmetry doesn't fix is usually taken from those bands, and is only rough.", "HSE06 with spin–orbit coupling isn't set up here for magnets.", "Spin–orbit coupling, which is left out, may change this gap.", "Coordinates of k are in the reciprocal axes of the conventional cell.", "The remaining notes are on the crystal's structure and ground state.", "r²SCAN binds monovalent Cu in oxides too weakly against divalent Cu and the metal, by about 0.1 eV for each Cu atom in our test against measurement. So it makes Cu₂O unstable against CuO and Cu, though the real one is stable.", "Without a U, r²SCAN can turn an insulating oxide or halide with moments into a metal.", "The magnetic orders were compared without spin–orbit coupling, which is strong on Ir, and can change which is lowest.", "r²SCAN can give a metal moments that are too large, or that the real one lacks, and can choose the wrong order."], "caution": "Some of these results are doubtful; see the notes after them.", "structure": {"cell": {"a": 5.37, "b": 5.774, "c": 7.181, "alpha": 106.41, "beta": 97.24, "gamma": 111.82}, "sites": [["Ca", "1a", 0, 0, 0], ["Ca", "1a", 0.2986, 0.6308, 0.5906], ["Cu", "1a", 0.3047, 0.6071, 0.0549], ["Cu", "1a", 0.9698, 0.003, 0.5239], ["Ir", "1a", 0.6468, 0.3135, 0.2953], ["Ir", "1a", 0.647, 0.3192, 0.7977], ["O", "1a", 0.0298, 0.5612, 0.8288], ["O", "1a", 0.2718, 0.0811, 0.7643], ["O", "1a", 0.3598, 0.9724, 0.1913], ["O", "1a", 0.3847, 0.4572, 0.2328], ["O", "1a", 0.5317, 0.3552, 0.5455], ["O", "1a", 0.5811, 0.6252, 0.9144], ["O", "1a", 0.7168, 0.01, 0.6814], ["O", "1a", 0.7693, 0.2777, 0.0479], ["O", "1a", 0.9186, 0.183, 0.3624], ["O", "1a", 0.9366, 0.6591, 0.4049]], "relaxed_in": "r²SCAN", "starting_structure": "a calculated one from the Alexandria database"}, "values": {"band_gap_eV": 0.5, "gap_type": "indirect", "valence_top_at": "near k = (0.4, 0.2, 0)", "conduction_bottom_at": "Γ", "least_direct_gap_eV": 0.63, "least_direct_gap_at": "near k = (0.08, −0.03, 0.06)", "band_gap_with_spin_orbit_eV": null}, "ground_state": {"method": "r²SCAN", "program": "dft", "energy_above_hull_meV_per_atom": 66, "band_gap_eV": 0.0, "band_gap_with_spin_orbit_eV": 0.0, "magnetic_order": "ferrimagnetic", "kind_of_order_is_decided_in_this_method": false}, "notes_on_the_results": {"notes": ["Both edges belong to the minority spin.", "HSE06 can hold up moments and open a false gap in a compound of a 4d or 5d metal that is really a metal, as many ruthenates and molybdates are.", "The structure was relaxed as a metal's, since r²SCAN leaves it no gap.", "The remaining notes are on the crystal's structure and ground state.", "The crystal's relaxation began in space group C2/c with 16 atoms in the primitive cell, and didn't keep that symmetry.", "The magnetic order is undecided, since the lowest states are too close to rank with confidence.", "Against the structure on which the magnetic orders were first compared, the lowest one's relaxation strains the crystal by up to 6.2% and shifts atoms by up to 0.39 Å."]}, "run_times": {"this_property": ["HSE06 single point with band energies, 4 runs (16 atoms, 100 k-points, spin-polarised): from 4.3 min to 6.3 min (both of those: bands at 15 k-points) on 16 vCPUs (AMD EPYC), summing to 20 min.", "PBEsol+U single point, 7 runs (16 atoms, 18 k-points, spin-polarised): 14 to 19 s each on 4 vCPUs (AMD EPYC), summing to 2.0 min.", "PBEsol+U search for the lowest filling of the orbitals (16 atoms, 18 k-points, spin-polarised, light settings): 69 s on 4 vCPUs (AMD EPYC).", "HSE06 single point with band energies (16 atoms, 100 k-points, bands at 15 k-points, spin-polarised): 28 min on 16 vCPUs (AMD EPYC).", "Together these used 13 vCPU-hours."]}}